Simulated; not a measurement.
{"formula": "Bi4O4Se3", "space_group": "Amm2", "property": "surface energy and band edges", "of": {"face": "(0 0 1)", "terminations": ["2 Se, with Bi at 1.97 Å beneath it as cut", "Se, with 2 Bi at 1.45 Å beneath it as cut"]}, "method": {"name": "r²SCAN on a slab", "program": "dft"}, "notes": ["The cut breaks 18.3 Bi–Se (3.10 to 3.34 Å) and 6.1 Se–Se (3.06 Å) bonds per nm², for the two new faces together.", "The slab's two sides differ, so its energy and stress are their means, and any pair of numbers is in the order of the terminations.", "The slab is bare and stoichiometric. A learned potential (PET-OMat) chose its cut.", "The values leave out spin–orbit coupling.", "The remaining notes are on the crystal's structure and ground state.", "The ground state's two gaps alone don't show whether spin–orbit coupling has inverted the bands.", "Without spin–orbit coupling, the gap in r²SCAN of a compound of Pb, Bi or Po can be far wider than the real one, as it is in PbTe and Bi₂Te₃.", "With spin–orbit coupling a gap in r²SCAN is usually too narrow, unless the bands are inverted, so it needn't be nearer the real one than the gap without."], "caution": "Some of these results are doubtful; see the notes after them.", "values": {"mean_surface_energy_J_per_m2": null, "ionisation_energy_eV": null, "electron_affinity_eV": null}, "structure": {"cell": {"a": 8.379, "b": 3.923, "c": 13.282}, "sites": [["Bi", "2a", 0, 0, 0], ["Bi", "2b", 0.5, 0, 0.0165], ["Bi", "4c", 0.2324, 0, 0.6879], ["O", "2a", 0, 0, 0.5824], ["O", "2b", 0.5, 0, 0.612], ["O", "4c", 0.2402, 0, 0.0848], ["Se", "2a", 0, 0, 0.2969], ["Se", "4c", 0.3542, 0, 0.3516]], "relaxed_in": "r²SCAN", "starting_structure": "a calculated one, made by putting other elements into a structure from the Materials Project or the Crystallography Open Database and relaxing it with the learned potential PET-OMat", "slab": {"atoms": 33, "thickness_A": 19.9, "surface_cell": {"a": 3.92, "b": 8.38, "gamma": 90.0}}}, "ground_state": {"method": "r²SCAN", "program": "dft", "energy_above_hull_meV_per_atom": 49, "magnetic_order": "none"}, "notes_on_the_results": {"notes": ["As cut, the slab has an electric field inside, from a polar cut or from charge that passes between its sides, and it wasn't relaxed. Another termination of this face needn't have one. Such a field tilts a slab's levels, and makes its energy depend on its thickness. So its figures are unreliable, and none is given as a value."], "on_the_method": {"known_error": "None applies, since it gives no value."}}, "run_times": {"this_property": ["The learned potential PET-OMat, first guess at the structure, which DFT may not use (11 atoms): 10 s on 4 vCPUs (AMD EPYC).", "The learned potential PET-OMat, screening and relaxations of candidate slabs, 5 runs (at most 128 atoms): from 65 s (1 face) to 5.3 min (13 faces) on 16 vCPUs (AMD EPYC), summing to 10 min.", "r²SCAN single point, 34 runs: from 13 s (22 atoms, 120 k-points) to 5.8 min (110 atoms, 28 k-points, cell with vacuum) on 16 vCPUs (AMD EPYC), summing to 50 min.", "r²SCAN single point, 7 runs: from 35 s (11 atoms, 320 k-points) to 72 s (11 atoms, 208 k-points) on 4 vCPUs, summing to 5.5 min.", "r²SCAN relaxation in a fixed cell, 7 runs (cell with vacuum): from 39 s (22 atoms, 18 k-points, 8 steps) to 8.4 min (110 atoms, 6 k-points, 13 steps) on 16 vCPUs (AMD EPYC), summing to 17 min.", "r²SCAN single point with band energies, 3 runs (cell with vacuum): from 62 s (33 atoms, 24 k-points, bands at 24 k-points) to 6.3 min (110 atoms, 12 k-points, bands at 17 k-points) on 16 vCPUs (AMD EPYC), summing to 8.5 min.", "r²SCAN single point with band energies, 2 runs (11 atoms, bands at 1 k-point): 23 s (96 k-points) and 25 s (80 k-points) on 4 vCPUs (AMD EPYC).", "HSE06 single point with band energies (11 atoms, 80 k-points, bands at 5 k-points): 1.8 min on 16 vCPUs (AMD EPYC).", "HSE06 single point, 2 runs (22 atoms, 10 k-points, cell with vacuum): 10 to 12 min each on 16 vCPUs (AMD EPYC).", "Together these used 30 vCPU-hours.", "These runs were for 11 cuts of its faces together."]}}